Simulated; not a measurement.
{"formula": "Ga2Se3", "space_group": "Cc", "property": "a calculation that gave no result", "of": {"calculation": "a search for hops in a learned potential", "settings": {"ion": "Ga", "by": "interstitial"}}, "method": {"name": "a search for hops in a learned potential, for the crystal as relaxed in r²SCAN", "program": "UPET 0.3.1, and our DFT code"}, "notes": ["The remaining notes are on the crystal's structure and ground state.", "The gap in r²SCAN is typically 20 to 30% too narrow, by our tests."], "caution": "The crystal's structure or ground state is in some doubt; see the notes after the results.", "structure": {"cell": {"a": 6.727, "b": 11.829, "c": 6.696, "beta": 108.6}, "sites": [["Ga", "4a", 0, 0.085, 0], ["Ga", "4a", 0.032, 0.2514, 0.5036], ["Se", "4a", 0.1342, 0.4146, 0.3631], ["Se", "4a", 0.145, 0.2565, 0.8898], ["Se", "4a", 0.1617, 0.0782, 0.3849]], "relaxed_in": "r²SCAN", "starting_structure": "a measured one from the Crystallography Open Database"}, "ground_state": {"method": "r²SCAN", "program": "our DFT code", "energy_above_hull_meV_per_atom": 0, "magnetic_order": "none"}, "notes_on_the_results": {"notes": ["No barrier is given for interstitial Ga, since the search in the learned potential failed to reach the saddle of a hop that may decide the barrier, and a second search, in PET-OMat, gave no sound path either. So DFT had no sound path to calculate. The search ran in the learned potential PET-MAD, in a supercell of 50 atoms that repeats every 10.9 Å, with the crystal's lattice held. The interstitial and its saddles were then relaxed again in a cell of 300 atoms (20.4 Å), whose energies are given. The potential has no notion of charge. The interstitial can rest in several forms. Form A is at (0.53, 0.08, 0.51), with 4 Se at 2.41 to 2.47 Å. Form B, which is 0.79 eV higher, is at (0.75, 0.12, 0.54), with 3 Se at 2.40 to 2.58 Å and 1 Ga at 2.41 Å. Form C, which is 0.90 eV higher, is at (0.46, 0.05, 0.16), with 4 Se at 2.52 to 2.91 Å and 2 Ga at 2.90 to 3.03 Å. Form D, which is 1.17 eV higher, is at (0.72, 0.04, 0.53), with 3 Se at 2.37 to 2.60 Å and 1 Ga at 2.42 Å. Energies are counted from the interstitial's lowest form. The interstitial's lowest hops are one from form A to form C, of 1.96 Å, with its saddle at 0.63 eV in the smaller cell; one from form A to form C, of 4.57 Å, at 1.04 eV (0.72 in the smaller cell); one from form A to form C, of 2.26 Å, at 1.05 eV (0.73 in the smaller cell); one from form A to form C, in which 2 atoms move together, by 3.93 and 2.74 Å, at 1.09 eV (1.62 in the smaller cell); one from form B to form C, in which 2 atoms move, but not in step, by 3.07 and 2.94 Å, at 1.15 eV (1.72 in the smaller cell). A saddle that is given only for the smaller cell couldn't be followed into the larger. Of 40 candidate hops, 15 were followed to a saddle. As the potential relaxes them, without DFT, the hops that it followed to a saddle cross the crystal along c at 1.04 eV, which is at best an upper limit. That figure doesn't count as a value. Halfway along, and roughly relaxed by the potential in the smaller cell, one hop whose saddle wasn't reached lies at 0.60 eV. The search broke down there, so that is no result. Its band had its highest image at 5.97 eV when given up, which is no result either. The search was then repeated with PET-OMat as the potential. As the potential relaxes them, without DFT, the hops that it followed to a saddle cross the crystal along c at 0.61 eV, which is at best an upper limit. That figure doesn't count as a value. Halfway along, and roughly relaxed by the potential in the smaller cell, 2 hops whose saddles weren't reached lie at 0.58 eV and 0.60 eV. The search broke down there, so that is no result. Every barrier, place, length and energy here, but the perfect crystal's, comes from structures that the learned potential relaxed and DFT didn't. Fixed settings of the search for hops, unless a run says otherwise: BFGS relaxes the defect's forms to 0.015 eV/Å or for 150 steps, whichever comes first. Each hop is first relaxed halfway along, in up to 5 of the roomiest ways past the atoms in between. Only hops that may bear on a barrier, and a few more, get a band, by one of those ways. Another way gets one only if its middle lies below that band's top, so a lower way can be missed. A band starts with 5 to 9 images between its ends, and has springs of 1 eV/Å² and the improved tangent. FIRE moves it to 0.3 eV/Å or for 25 steps, and then, with its top image climbing and looser limits for the others, to 0.04 eV/Å or for 80 steps. A band that passes a resting place is split there. A top image that hasn't settled is then moved on its own, by BFGS. A hop is given up if its ends relax to other places, if over 0.12 eV/Å is left on its top image, or if an atom jumps over 2.2 Å between images. In a larger cell BFGS relaxes each form and saddle to 0.01 eV/Å or for 110 steps, with a saddle kept from moving along its band. Any band still running 120 minutes into the search is stopped, and so is any relaxation at 180 minutes. Within one search, any second potential only recalculates the energies, with no atom moved, and its figures aren't given here.", "The remaining notes are on the crystal's structure and ground state.", "Only estimates put some other structures of this formula higher, so one may still be lower. They rest partly on a stored DFT result in VASP's r²SCAN, shifted by a fit to the scale of our DFT code's r²SCAN, and partly on a structure that a learned potential relaxed, and DFT didn't."]}, "run_times": {"this_calculation": ["The learned potential PET-MAD, relaxations and nudged elastic bands for an interstitial's hops, then single points of the smaller cell in PET-OMat (51 atoms, at least 15 paths, minima and saddles relaxed again with 301 atoms): 60 min on 16 vCPUs (AMD EPYC).", "The learned potential PET-OMat, relaxations and nudged elastic bands for an interstitial's hops, then single points of the smaller cell in PET-MAD (51 atoms, at least 11 paths, minima and saddles relaxed again with 301 atoms): 21 min on 16 vCPUs (AMD EPYC).", "Together these used 22 vCPU-hours."]}}